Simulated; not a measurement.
{"material": "Hf0.5Zr0.5O2 with Y on 6.25% of the cation sites, Ce on 3.12% of the cation sites and compensating vacancies on 1.56% of the O sites, stress-free", "wanted": "its permittivity, stiffness and piezoelectric constants", "series": ["Hf0.5Zr0.5O2 with 2 X on cation sites, 1 Ce on cation sites and 1 anion vacancy, in a cell of 32 formula units, stress-free: the element X changes", "Hf0.5Zr0.5O2 with 2 Y on cation sites, 1 X on cation sites and 1 anion vacancy, in a cell of 32 formula units, stress-free: the element X changes", "Fluorite oxides with 2 Y on cation sites, 1 Ce on cation sites and 1 anion vacancy, in a cell of 32 formula units, stress-free: the host changes", "Hf0.5Zr0.5O2 with 2n Y on cation sites, n Ce on cation sites and n anion vacancies, in a cell of 32 formula units, stress-free: the number n changes"], "method": "Plane-wave PAW DFT in our DFT code, at 0 K, in a neutral periodic cell of 32 formula units, Zr15Hf14Y2CeO63, with a smooth cutoff centred at 570 eV (510 in HSE06). Structures were searched with the learned potential PET-MAD, and relaxed on the forces of r²SCAN+rVV10. The cations are in one fixed quasi-random arrangement. Vacancies and guest anions are on the lowest sites that a search of each stress-free phase found. The search for the tetragonal phase leans against forms in which Hf and Zr lose their eighth bond, so such a form can lie lower. The cell's edges are relaxed and its angles held, but for the monoclinic one. Values in r²SCAN, PBEsol, LDA and HSE06 are each relaxed again in that functional, on its own lattice. Gaps are between the last filled and the first empty level on four k-points that include Γ, after a search for lower electronic states. Optical permittivities and Born charges are by perturbation theory, on k-points that our DFT code refines. The ions' harmonic response, the stiffness and the Berry phases are by finite differences on the k-point (¼, ¼, ¼), and in HSE06 on those four points.", "definitions": "Permittivities are relative and at fixed strain, stiffnesses are at fixed field, and piezoelectric constants are the proper ones. All are those of one domain, with no part from moving walls, hopping defects or a change of phase. Axes 1, 2 and 3 are x, y and z, which lie along or near each cell's a, b and c. In the polar phase a is the long axis, and c points along the polarisation as counted from the fluorite structure. The tetragonal phase has a cell like the fluorite's, and its fourfold axis is that of its largest shift, which is usually a. d33f is along c, with the plane across it clamped. A mean is a third of the trace. The effective polar frequency is that at which one vibration with all the Born charges' strength would give the ions' part of the permittivity. The shifts are means along axis 3, for a field or a strain along it, and linearity is tested only there. Coordinations are Hoppe's effective ones.", "known_errors": ["Mean errors of r²SCAN+rVV10 against measurements at room temperature, with marks that were set beforehand: monoclinic and polar fluorites' static permittivity, 17% on 4 values (mark 25%); bulk yttria-stabilised zirconia's static permittivity, 21% on 4 values (mark 20%) and 44% on 1 change with doping, which misses; doped tetragonal and cubic films' static permittivity, 41% on 6 values (mark 25%), which misses; yttria-stabilised zirconia's optical permittivity, 9% on 1 value (mark 10%).", "For HfO2 and its alloys alone, the sizes were off by these amounts: static permittivity −31 to +145% (8 values).", "For ZrO2 and its alloys alone, the sizes were off by these amounts: static permittivity −11 to +27% (6 values); optical permittivity +9% (1 value).", "Laboratories differ by up to about half on these permittivities. Stiffnesses, piezoelectric constants, strained films and uncompensated vacancies weren't checked against measurements.", "Against denser k-meshes, in one or two doped cells, the semilocal permittivities, stiffnesses and e33 moved by 0.2% at most, and the shears' e by under 2%, but the one k-point splits tetragonal HfO2's two equal principal values by up to 6%.", "In 16 polar cells VASP, along our DFT code's patterns of shifts, differed on average by 2.9% in the ions' part of ε33, 3.7% in e33 and 0.6% in C33.", "In 3 doped hafnias, the standard deviation between two or three quasi-random arrangements was 0 to 2% in the monoclinic phase's mean static permittivity, 1 to 5% in the polar one's, 18 to 39% in the tetragonal one's and 7 to 43% in e33.", "In 5 doped zirconias, the standard deviation between two or three quasi-random arrangements was 0 to 1% in the monoclinic phase's mean static permittivity, 1 to 10% in the polar one's, 2 to 7% in the tetragonal one's and 3 to 32% in e33."], "doubts": ["Some of these results are doubtful; see the notes after them."], "phases": {"polar orthorhombic (Pca2₁)": {"mean_static_permittivity": {"r²SCAN+rVV10": 23.6, "r²SCAN": 24.4, "PBEsol": 25.1, "LDA": 23.8, "HSE06": 23.5}, "static_permittivity_11_22_33": {"r²SCAN+rVV10": [20.6, 24.7, 25.6], "r²SCAN": [21.1, 25.7, 26.3], "PBEsol": [21.9, 26.6, 26.7], "LDA": [20.7, 25.1, 25.6], "HSE06": [20.3, 24.6, 25.5]}, "mean_optical_permittivity": {"r²SCAN+rVV10": 4.9, "r²SCAN": 4.87, "PBEsol": 5.34, "LDA": 5.34, "HSE06": 4.52}, "e33_C_per_m2": {"r²SCAN+rVV10": -1.39, "r²SCAN": -1.23, "PBEsol": -1.29, "LDA": -1.47, "HSE06": -1.15}, "e31_C_per_m2": {"r²SCAN+rVV10": -1.2, "r²SCAN": -1.46, "PBEsol": -1.1, "LDA": -0.72, "HSE06": -1.49}, "e32_C_per_m2": {"r²SCAN+rVV10": -1.6, "r²SCAN": -1.56, "PBEsol": -1.49, "LDA": -1.49, "HSE06": -1.45}, "e15_C_per_m2": {"r²SCAN+rVV10": -0.13, "r²SCAN": -0.19, "PBEsol": -0.13, "LDA": -0.03, "HSE06": -0.2}, "e24_C_per_m2": {"r²SCAN+rVV10": 0.65, "r²SCAN": 0.64, "PBEsol": 0.7, "LDA": 0.74, "HSE06": 0.58}, "d33_pm_per_V": {"r²SCAN+rVV10": -2.4, "r²SCAN": -1.7, "PBEsol": -2.2, "LDA": -3.0, "HSE06": -1.4}, "d31_pm_per_V": {"r²SCAN+rVV10": -1.3, "r²SCAN": -2.6, "PBEsol": -1.2, "LDA": 0.5, "HSE06": -3.0}, "d32_pm_per_V": {"r²SCAN+rVV10": -2.9, "r²SCAN": -2.6, "PBEsol": -2.8, "LDA": -3.0, "HSE06": -2.2}, "d15_pm_per_V": {"r²SCAN+rVV10": -1.6, "r²SCAN": -2.5, "PBEsol": -1.6, "LDA": -0.4, "HSE06": -2.7}, "d24_pm_per_V": {"r²SCAN+rVV10": 7.8, "r²SCAN": 7.9, "PBEsol": 9.0, "LDA": 9.1, "HSE06": 6.9}, "d33f_pm_per_V": {"r²SCAN+rVV10": -3.76, "r²SCAN": -3.29, "PBEsol": -3.57, "LDA": -3.93, "HSE06": -2.98}, "C11_C22_C33_GPa": {"r²SCAN+rVV10": [369, 381, 378], "r²SCAN": [348, 380, 380], "PBEsol": [354, 369, 366], "LDA": [388, 388, 381], "HSE06": [344, 393, 392]}, "C23_C13_C12_GPa": {"r²SCAN+rVV10": [127, 119, 148], "r²SCAN": [126, 110, 137], "PBEsol": [126, 118, 145], "LDA": [134, 136, 164], "HSE06": [129, 106, 135]}, "C44_C55_C66_GPa": {"r²SCAN+rVV10": [84, 81, 113], "r²SCAN": [82, 76, 109], "PBEsol": [78, 76, 107], "LDA": [82, 83, 115], "HSE06": [84, 74, 109]}, "Hill_bulk_and_shear_moduli_GPa": {"r²SCAN+rVV10": [212, 103], "r²SCAN": [205, 100], "PBEsol": [207, 97], "LDA": [225, 102], "HSE06": [207, 101]}, "gap_eV": {"r²SCAN+rVV10": 2.03, "r²SCAN": 2.01, "PBEsol": 1.78, "LDA": 1.83, "HSE06": 3.76}, "lattice_constants_A": {"r²SCAN+rVV10": [5.268, 5.069, 5.103], "r²SCAN": [5.284, 5.08, 5.119], "PBEsol": [5.257, 5.063, 5.096], "LDA": [5.211, 5.026, 5.054], "HSE06": [5.272, 5.075, 5.111]}, "what_explains_them_in_r²SCAN+rVV10": {"volume_per_cation_site_A3": 34.07, "density_g_per_cm3": 7.91, "by_element": {"Y": {"coordination": 6.8, "bond_A": 2.279, "bader_charge_e": 2.25, "mean_born_charge_e": 4.0, "shift_against_O_pm_per_MV_per_cm": 1.06, "shift_against_O_pm_per_percent_of_strain": -1.55}, "Hf": {"coordination": 6.7, "bond_A": 2.13, "bader_charge_e": 2.73, "mean_born_charge_e": 5.23, "shift_against_O_pm_per_MV_per_cm": 0.84, "shift_against_O_pm_per_percent_of_strain": -0.97}, "Zr": {"coordination": 6.6, "bond_A": 2.144, "bader_charge_e": 2.69, "mean_born_charge_e": 5.31, "shift_against_O_pm_per_MV_per_cm": 0.89, "shift_against_O_pm_per_percent_of_strain": -0.99}, "Ce": {"coordination": 6.4, "bond_A": 2.269, "bader_charge_e": 2.37, "mean_born_charge_e": 5.26, "shift_against_O_pm_per_MV_per_cm": 0.95, "shift_against_O_pm_per_percent_of_strain": -2.09}, "O": {"coordination": 3.4, "bond_A": 2.145, "bader_charge_e": -1.35, "mean_born_charge_e": -2.64}}, "largest_shear_stress_that_the_held_shape_leaves_GPa": 0.9, "anions'_mean_polar_shift_A": 0.264, "vacancies'_and_guest_anions'_sites": [{"what": "anion vacancy", "bonded_sites": ["Ce", "Hf", "Zr"], "nearest_dopant_A": 2.0}], "effective_polar_frequency_per_cm": 298, "ions'_part_of_the_permittivity_33": {"linear": 20.8, "between fields of ±1 MV/cm": 20.8}, "with_the_ions_clamped": {"e33_C_per_m2": 0.58, "C33_GPa": 424}, "ions'_part_of_e33_C_per_m2": {"linear": -1.97, "between strains of ±0.5%": -1.97}}}, "tetragonal (P4₂/nmc)": {"mean_static_permittivity": {"r²SCAN+rVV10": 42.9, "r²SCAN": 50.3, "PBEsol": 45.9, "LDA": 40.6, "HSE06": 45.0}, "static_permittivity's_principal_values": {"r²SCAN+rVV10": [22.0, 45.4, 61.4], "r²SCAN": [21.8, 50.6, 78.5], "PBEsol": [23.8, 48.2, 65.8], "LDA": [25.0, 38.5, 58.3], "HSE06": [21.9, 47.0, 66.1]}, "mean_optical_permittivity": {"r²SCAN+rVV10": 4.94, "r²SCAN": 4.92, "PBEsol": 5.4, "LDA": 5.42, "HSE06": 4.57}, "Hill_bulk_and_shear_moduli_GPa": {"r²SCAN+rVV10": [195, 57]}, "gap_eV": {"r²SCAN+rVV10": 2.46, "r²SCAN": 2.38, "PBEsol": 2.21, "LDA": 2.3, "HSE06": 4.09}, "lattice_constants_A": {"r²SCAN+rVV10": [5.171, 5.096, 5.112], "r²SCAN": [5.196, 5.108, 5.122], "PBEsol": [5.154, 5.088, 5.104], "LDA": [5.094, 5.047, 5.063], "HSE06": [5.176, 5.098, 5.111]}, "share_of_Hf_and_Zr_with_eight_bonds_of_those_that_vacancies_allow": {"r²SCAN+rVV10": 0.87, "r²SCAN": 0.79, "PBEsol": 0.87, "LDA": 0.99, "HSE06": 0.83}, "what_explains_them_in_r²SCAN+rVV10": {"volume_per_cation_site_A3": 33.67, "density_g_per_cm3": 8.003, "by_element": {"Y": {"coordination": 7.8, "bond_A": 2.316, "bader_charge_e": 2.26, "mean_born_charge_e": 4.0, "shift_against_O_pm_per_MV_per_cm": 0.79}, "Hf": {"coordination": 6.4, "bond_A": 2.129, "bader_charge_e": 2.73, "mean_born_charge_e": 5.26, "shift_against_O_pm_per_MV_per_cm": 2.23}, "Zr": {"coordination": 6.9, "bond_A": 2.163, "bader_charge_e": 2.7, "mean_born_charge_e": 5.39, "shift_against_O_pm_per_MV_per_cm": 1.75}, "Ce": {"coordination": 7.8, "bond_A": 2.318, "bader_charge_e": 2.42, "mean_born_charge_e": 5.29, "shift_against_O_pm_per_MV_per_cm": 1.55}, "O": {"coordination": 3.4, "bond_A": 2.161, "bader_charge_e": -1.36, "mean_born_charge_e": -2.66}}, "largest_shear_stress_that_the_held_shape_leaves_GPa": 0.7, "anions'_mean_tetragonal_shift_along_a_b_c_A": [0.21, 0.03, 0.09], "vacancies'_and_guest_anions'_sites": [{"what": "anion vacancy", "bonded_sites": ["Hf", "Hf", "Zr", "Zr"], "nearest_dopant_A": 4.0}], "effective_polar_frequency_per_cm": 210, "ions'_part_of_the_permittivity_33": {"linear": 44.6, "between fields of ±1 MV/cm": 46.3}}}, "monoclinic (P2₁/c)": {"mean_static_permittivity": {"r²SCAN+rVV10": 18.6, "r²SCAN": 19.1, "PBEsol": 19.6, "LDA": 18.5, "HSE06": 18.3}, "static_permittivity's_principal_values": {"r²SCAN+rVV10": [15.9, 19.2, 20.9], "r²SCAN": [16.4, 19.5, 21.3], "PBEsol": [16.7, 20.0, 22.0], "LDA": [15.7, 19.0, 20.8], "HSE06": [16.0, 18.7, 20.3]}, "mean_optical_permittivity": {"r²SCAN+rVV10": 4.71, "r²SCAN": 4.68, "PBEsol": 5.11, "LDA": 5.13, "HSE06": 4.35}, "Hill_bulk_and_shear_moduli_GPa": {"r²SCAN+rVV10": [176, 88]}, "gap_eV": {"r²SCAN+rVV10": 2.21, "r²SCAN": 2.16, "PBEsol": 1.96, "LDA": 2.02, "HSE06": 3.93}, "lattice_constants_A": {"r²SCAN+rVV10": [5.317, 5.16, 5.22], "r²SCAN": [5.352, 5.181, 5.217], "PBEsol": [5.319, 5.16, 5.208], "LDA": [5.263, 5.116, 5.176], "HSE06": [5.347, 5.182, 5.201]}, "what_explains_them_in_r²SCAN+rVV10": {"angles_deg": [90.0, 90.0, 99.2], "volume_per_cation_site_A3": 35.35, "density_g_per_cm3": 7.623, "by_element": {"Y": {"coordination": 6.7, "bond_A": 2.263, "bader_charge_e": 2.24, "mean_born_charge_e": 3.9, "shift_against_O_pm_per_MV_per_cm": 0.49}, "Hf": {"coordination": 6.5, "bond_A": 2.12, "bader_charge_e": 2.71, "mean_born_charge_e": 5.15, "shift_against_O_pm_per_MV_per_cm": 0.54}, "Zr": {"coordination": 6.7, "bond_A": 2.143, "bader_charge_e": 2.68, "mean_born_charge_e": 5.24, "shift_against_O_pm_per_MV_per_cm": 0.55}, "Ce": {"coordination": 6.3, "bond_A": 2.255, "bader_charge_e": 2.4, "mean_born_charge_e": 5.33, "shift_against_O_pm_per_MV_per_cm": 0.68}, "O": {"coordination": 3.4, "bond_A": 2.141, "bader_charge_e": -1.35, "mean_born_charge_e": -2.6}}, "largest_shear_stress_that_the_held_shape_leaves_GPa": 0.3, "vacancies'_and_guest_anions'_sites": [{"what": "anion vacancy", "bonded_sites": ["Hf", "Hf", "Zr"], "nearest_dopant_A": 3.6}], "effective_polar_frequency_per_cm": 340, "ions'_part_of_the_permittivity_33": {"linear": 14.4, "between fields of ±1 MV/cm": 14.4}}}}, "changes": {"from": "Hf0.5Zr0.5O2, stress-free", "the polar phase's mean static permittivity": {"r²SCAN+rVV10": 0.7, "r²SCAN": 0.8, "PBEsol": 0.9, "LDA": 1.1, "HSE06": 0.8, "methods_agree_on_the_sign": "yes"}, "the polar phase's e33, in C/m²": {"r²SCAN+rVV10": 0.13, "r²SCAN": 0.14, "PBEsol": 0.15, "LDA": 0.14, "HSE06": 0.2, "methods_agree_on_the_sign": "yes"}, "the polar phase's d33 with its plane clamped, in pm/V": {"r²SCAN+rVV10": 0.12, "r²SCAN": 0.19, "PBEsol": 0.25, "LDA": 0.23, "HSE06": 0.34, "methods_agree_on_the_sign": "yes"}, "the tetragonal phase's mean static permittivity": {"r²SCAN+rVV10": -17.3, "r²SCAN": -27.0, "PBEsol": -17.5, "LDA": -5.6, "HSE06": -17.9, "methods_agree_on_the_sign": "yes"}, "the monoclinic phase's mean static permittivity": {"r²SCAN+rVV10": 0.1, "r²SCAN": 0.3, "PBEsol": 0.2, "LDA": 0.0, "HSE06": 0.2, "methods_agree_on_the_sign": "too close to tell"}}, "r²SCAN+rVV10_structure_of_the_polar_phase": {"cell_A": [[10.536, 0.0, 0.0], [0.0, 10.137, 0.0], [0.0, 0.0, 10.207]], "fractional_positions": {"Y": "0.9872 0.9941 0.9979; 0.4935 0.4965 0.4996", "Hf": "0.9854 0.9904 0.5014; 0.0189 0.7572 0.2511; 0.9893 0.4900 0.4944; 0.0158 0.2583 0.7489; 0.7352 0.7619 0.5014; 0.7369 0.2516 0.4948; 0.4965 0.7649 0.7443; 0.5136 0.7589 0.2477; 0.4833 0.4902 0.0052; 0.5131 0.2552 0.7504; 0.2654 0.9899 0.2485; 0.2331 0.7557 0.9995; 0.2328 0.7586 0.4988; 0.2327 0.2608 0.0028", "Zr": "0.0189 0.7571 0.7487; 0.9851 0.4888 0.0024; 0.0182 0.2566 0.2502; 0.7647 0.9888 0.7477; 0.7680 0.9913 0.2553; 0.7401 0.7667 0.0175; 0.7648 0.4885 0.2521; 0.7333 0.2560 0.0016; 0.4824 0.9919 0.9983; 0.4840 0.9947 0.4969; 0.5142 0.2574 0.2504; 0.2597 0.9941 0.7498; 0.2690 0.4893 0.7508; 0.2670 0.4910 0.2510; 0.2370 0.2585 0.5003", "Ce": "0.7610 0.4953 0.7401", "O": "0.8571 0.8472 0.8721; 0.8830 0.8518 0.6245; 0.8690 0.8524 0.3784; 0.8793 0.8489 0.1336; 0.9287 0.5938 0.8226; 0.8290 0.5919 0.5537; 0.9348 0.5869 0.3119; 0.8114 0.5870 0.0612; 0.8701 0.3466 0.8753; 0.8886 0.3544 0.6198; 0.8683 0.3537 0.3749; 0.8831 0.3577 0.1264; 0.9288 0.0891 0.8034; 0.8142 0.0828 0.5640; 0.9346 0.0890 0.3241; 0.8114 0.0936 0.0801; 0.6130 0.8601 0.8749; 0.6272 0.8942 0.6243; 0.6160 0.8868 0.3770; 0.6320 0.8981 0.1283; 0.6067 0.6465 0.6256; 0.6753 0.6522 0.3355; 0.5726 0.6567 0.0745; 0.6106 0.3892 0.8769; 0.6387 0.3738 0.6250; 0.6245 0.3848 0.3706; 0.6321 0.3925 0.1245; 0.6760 0.1478 0.8276; 0.5659 0.1562 0.5715; 0.6792 0.1521 0.3248; 0.5623 0.1587 0.0707; 0.3592 0.8571 0.8727; 0.3804 0.8600 0.6199; 0.3643 0.8534 0.3713; 0.3860 0.8543 0.1212; 0.4454 0.5936 0.8307; 0.3279 0.6074 0.5868; 0.4292 0.5949 0.3118; 0.3174 0.5897 0.0686; 0.3665 0.3561 0.8771; 0.3820 0.3516 0.6296; 0.3669 0.3540 0.3732; 0.3819 0.3541 0.1249; 0.4320 0.0860 0.8177; 0.3155 0.0900 0.5695; 0.4330 0.0869 0.3173; 0.3156 0.0881 0.0683; 0.1189 0.8859 0.8690; 0.1325 0.8928 0.6217; 0.1158 0.8944 0.3750; 0.1399 0.8855 0.1289; 0.1830 0.6529 0.8244; 0.0721 0.6559 0.5710; 0.1806 0.6564 0.3265; 0.0648 0.6599 0.0707; 0.1160 0.3923 0.8750; 0.1357 0.3953 0.6246; 0.1187 0.3920 0.3741; 0.1346 0.3996 0.1248; 0.1794 0.1579 0.8260; 0.0677 0.1580 0.5713; 0.1849 0.1564 0.3207; 0.0715 0.1701 0.0761"}}, "notes_on_the_results": {"doubts": ["In r²SCAN the tetragonal cell has distorted with the cell's own period, and only 79% of the Hf and Zr that could have eight bonds keep them. That can halve its permittivity. The other methods are in a less distorted form."]}, "run_times": ["one phase's search with PET-MAD, and its r²SCAN+rVV10 relaxations in our DFT code, 6 runs (95 atoms): 921 to 2,043 s each on 8 vCPUs (AMD EPYC, Intel Xeon).", "r²SCAN+rVV10 relaxations and responses to fields and strains, for 3 phases, in our DFT code (95 atoms): 5,222 s on 16 vCPUs (Intel Xeon).", "the phases relaxed again in r²SCAN, in our DFT code, with steps from PET-MAD (95 atoms): 194 s on 8 vCPUs (Intel Xeon).", "r²SCAN relaxations and responses to fields and strains, for 3 phases, in our DFT code (95 atoms): 3,673 s on 16 vCPUs (Intel Xeon).", "the phases relaxed again in PBEsol, in our DFT code, with steps from PET-MAD (95 atoms): 356 s on 8 vCPUs (Intel Xeon).", "PBEsol relaxations and responses to fields and strains, for 3 phases, in our DFT code (95 atoms): 3,245 s on 16 vCPUs (Intel Xeon).", "the phases relaxed again in LDA, in our DFT code, with steps from PET-MAD (95 atoms): 370 s on 8 vCPUs (Intel Xeon).", "LDA relaxations and responses to fields and strains, for 3 phases, in our DFT code (95 atoms): 2,418 s on 16 vCPUs (Intel Xeon).", "HSE06 relaxations and responses to fields and strains, for 3 phases, in our DFT code (95 atoms): 17,952 s on 16 vCPUs (AMD EPYC)."]}